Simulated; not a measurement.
{"series": "W_i in monolayer WSe₂", "what_changes": "the biaxial strain", "about": "These values are gathered from the members' own records, and the series may have further members that aren't given here. A pair of members is compared in the methods that have both. The methods disagree on it if two put it in opposite orders, each by more than any stated margin, and it's otherwise too close to tell if one is within that margin. Signs are counted likewise. A percentage is null where the mean size is within the margin. Agreement between methods doesn't show that they're right.", "quantities": [{"quantity": "the neutral defect's formation energy, with every element from its own phase, in eV", "methods_and_checks": ["Plane-wave DFT, of single defects or pairs in free-standing monolayers, in cells of 72 to 252 sites at Γ, with no spin–orbit coupling. Each charge's lowest shape and spin was searched for, and charged cells are corrected to a lone defect. HSE06, r²SCAN+rVV10 and rev-vdW-DF2 are relaxed on their own lattices. The screened hybrid, whose exact exchange follows the sheet's screening, is a single point on HSE06's structure. X_Y is X on a site of Y, v a vacancy, ad an adatom and i an interstitial. The levels missed their lab check, by about 15% of the gap against 12 that were measured on substrates, and ordered those no better than chance. HSE06's type of doping was right in 24 of 26 cases. No formation energy was checked against a measurement."], "members": [{"member": "-2%", "note": "At the charge 0 the same atoms were 2.9 eV lower as another defect, in HSE06, which isn't counted.", "HSE06": 6.86, "r²SCAN+rVV10": 6.73, "rev-vdW-DF2": 6.38}, {"member": "0%", "note": "At the charge 0 the same atoms were 1.5 eV lower as another defect, in HSE06, which isn't counted.", "HSE06": 5.69, "r²SCAN+rVV10": 5.69, "rev-vdW-DF2": 5.59}, {"member": "+2%", "note": "At the charge 0 the same atoms were 0.1 eV lower as another defect, in HSE06, which isn't counted.", "HSE06": 4.29, "r²SCAN+rVV10": 4.4, "rev-vdW-DF2": 4.37}, {"member": "+4%", "HSE06": 3.07, "r²SCAN+rVV10": 3.27, "rev-vdW-DF2": 3.3}], "agreement": {"margin": 0.1, "all methods": {"on_each_member's_sign": {"agree": 4, "disagree": 0}, "on_each_pair's_order": {"agree": 6, "disagree": 0}}, "r²SCAN+rVV10 against HSE06": {"on_each_member's_sign": {"agree": 4, "disagree": 0}, "on_each_pair's_order": {"agree": 6, "disagree": 0}, "mean_difference": 0.045, "mean_absolute_difference_as_percent_of_the_mean_size": 2.2, "mean_absolute_difference_in_changes_between_members_as_percent_of_their_mean_size": 8.6}, "rev-vdW-DF2 against HSE06": {"on_each_member's_sign": {"agree": 4, "disagree": 0}, "on_each_pair's_order": {"agree": 6, "disagree": 0}, "mean_difference": -0.0675, "mean_absolute_difference_as_percent_of_the_mean_size": 4.5, "mean_absolute_difference_in_changes_between_members_as_percent_of_their_mean_size": 18.1}}}, {"quantity": "the (+1/0) level, in eV above the middle of each method's own gap", "methods_and_checks": ["Plane-wave DFT, of single defects or pairs in free-standing monolayers, in cells of 72 to 252 sites at Γ, with no spin–orbit coupling. Each charge's lowest shape and spin was searched for, and charged cells are corrected to a lone defect. HSE06, r²SCAN+rVV10 and rev-vdW-DF2 are relaxed on their own lattices. The screened hybrid, whose exact exchange follows the sheet's screening, is a single point on HSE06's structure. X_Y is X on a site of Y, v a vacancy, ad an adatom and i an interstitial. The levels missed their lab check, by about 15% of the gap against 12 that were measured on substrates, and ordered those no better than chance. HSE06's type of doping was right in 24 of 26 cases. No formation energy was checked against a measurement."], "members": [{"member": "-2%", "note": "HSE06's gap is 2.15 eV. At the charge 0 the same atoms were 2.9 eV lower as another defect, in HSE06, which isn't counted. This interstitial is highly metastable, and pushes one of the host's atoms off its site at only some charges. Each form is the lowest that stayed inside the sheet, so its levels and its stable and mid-gap charges may join different centres, and depend on which forms count.", "HSE06": -0.9, "screened hybrid": -0.86, "r²SCAN+rVV10": -0.83, "rev-vdW-DF2": -0.77}, {"member": "0%", "note": "HSE06's gap is 2.08 eV. At the charge 0 the same atoms were 1.5 eV lower as another defect, in HSE06, which isn't counted.", "HSE06": -0.51, "screened hybrid": -0.48, "r²SCAN+rVV10": -0.48, "rev-vdW-DF2": -0.55}, {"member": "+2%", "note": "HSE06's gap is 1.79 eV. At the charge 0 the same atoms were 0.1 eV lower as another defect, in HSE06, which isn't counted.", "HSE06": -0.37, "screened hybrid": -0.35, "r²SCAN+rVV10": -0.36, "rev-vdW-DF2": -0.43}, {"member": "+4%", "note": "HSE06's gap is 1.49 eV.", "HSE06": -0.26, "screened hybrid": -0.26, "r²SCAN+rVV10": -0.3, "rev-vdW-DF2": -0.36}], "agreement": {"margin": 0.1, "all methods": {"on_each_member's_sign": {"agree": 4, "disagree": 0}, "on_each_pair's_order": {"agree": 5, "disagree": 0, "too_close_to_tell": 1}}, "screened hybrid against HSE06": {"on_each_member's_sign": {"agree": 4, "disagree": 0}, "on_each_pair's_order": {"agree": 5, "disagree": 0, "too_close_to_tell": 1}, "mean_difference": 0.0225, "mean_absolute_difference_as_percent_of_the_mean_size": 4.4, "mean_absolute_difference_in_changes_between_members_as_percent_of_their_mean_size": 6.3}, "r²SCAN+rVV10 against HSE06": {"on_each_member's_sign": {"agree": 4, "disagree": 0}, "on_each_pair's_order": {"agree": 5, "disagree": 0, "too_close_to_tell": 1}, "mean_difference": 0.0175, "mean_absolute_difference_as_percent_of_the_mean_size": 7.4, "mean_absolute_difference_in_changes_between_members_as_percent_of_their_mean_size": 17.0}, "rev-vdW-DF2 against HSE06": {"on_each_member's_sign": {"agree": 4, "disagree": 0}, "on_each_pair's_order": {"agree": 5, "disagree": 0, "too_close_to_tell": 1}, "mean_difference": -0.0175, "mean_absolute_difference_as_percent_of_the_mean_size": 16.2, "mean_absolute_difference_in_changes_between_members_as_percent_of_their_mean_size": 34.5}}}, {"quantity": "the (0/-1) level, in eV above the middle of each method's own gap", "methods_and_checks": ["Plane-wave DFT, of single defects or pairs in free-standing monolayers, in cells of 72 to 252 sites at Γ, with no spin–orbit coupling. Each charge's lowest shape and spin was searched for, and charged cells are corrected to a lone defect. HSE06, r²SCAN+rVV10 and rev-vdW-DF2 are relaxed on their own lattices. The screened hybrid, whose exact exchange follows the sheet's screening, is a single point on HSE06's structure. X_Y is X on a site of Y, v a vacancy, ad an adatom and i an interstitial. The levels missed their lab check, by about 15% of the gap against 12 that were measured on substrates, and ordered those no better than chance. HSE06's type of doping was right in 24 of 26 cases. No formation energy was checked against a measurement."], "members": [{"member": "-2%", "note": "HSE06's gap is 2.15 eV. At the charge 0 the same atoms were 2.9 eV lower as another defect, in HSE06, which isn't counted. At the charge -1 the same atoms were 3.2 eV lower as another defect, in r²SCAN+rVV10's rough search, which isn't counted. This interstitial is highly metastable, and pushes one of the host's atoms off its site at only some charges. Each form is the lowest that stayed inside the sheet, so its levels and its stable and mid-gap charges may join different centres, and depend on which forms count.", "HSE06": 1.11, "screened hybrid": 1.06, "r²SCAN+rVV10": 1.0, "rev-vdW-DF2": 0.93}, {"member": "0%", "note": "HSE06's gap is 2.08 eV. At the charge 0 the same atoms were 1.5 eV lower as another defect, in HSE06, which isn't counted.", "HSE06": 0.83, "screened hybrid": 0.85, "r²SCAN+rVV10": 0.82, "rev-vdW-DF2": 0.79}, {"member": "+2%", "note": "HSE06's gap is 1.79 eV. At the charge 0 the same atoms were 0.1 eV lower as another defect, in HSE06, which isn't counted.", "HSE06": 0.82, "screened hybrid": 0.86, "r²SCAN+rVV10": 0.83, "rev-vdW-DF2": 0.84}, {"member": "+4%", "note": "HSE06's gap is 1.49 eV. At the charge -1 the same atoms were 0.7 eV lower as another defect, in r²SCAN+rVV10's rough search, though against the neutral state the counted one then gained most of that in the main cell.", "HSE06": 0.76, "screened hybrid": 0.79, "r²SCAN+rVV10": 0.73, "rev-vdW-DF2": 0.76}], "agreement": {"margin": 0.1, "all methods": {"on_each_member's_sign": {"agree": 4, "disagree": 0}, "on_each_pair's_order": {"agree": 2, "disagree": 0, "too_close_to_tell": 4}}, "screened hybrid against HSE06": {"on_each_member's_sign": {"agree": 4, "disagree": 0}, "on_each_pair's_order": {"agree": 3, "disagree": 0, "too_close_to_tell": 3}, "mean_difference": 0.01, "mean_absolute_difference_as_percent_of_the_mean_size": 4.0, "mean_absolute_difference_in_changes_between_members_as_percent_of_their_mean_size": 26.4}, "r²SCAN+rVV10 against HSE06": {"on_each_member's_sign": {"agree": 4, "disagree": 0}, "on_each_pair's_order": {"agree": 3, "disagree": 0, "too_close_to_tell": 3}, "mean_difference": -0.035, "mean_absolute_difference_as_percent_of_the_mean_size": 4.5, "mean_absolute_difference_in_changes_between_members_as_percent_of_their_mean_size": 35.8}, "rev-vdW-DF2 against HSE06": {"on_each_member's_sign": {"agree": 4, "disagree": 0}, "on_each_pair's_order": {"agree": 2, "disagree": 0, "too_close_to_tell": 4}, "mean_difference": -0.05, "mean_absolute_difference_as_percent_of_the_mean_size": 6.8, "mean_absolute_difference_in_changes_between_members_as_percent_of_their_mean_size": 60.4}}}]}